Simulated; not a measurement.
{"formula": "MnCl2F", "space_group": "C2/m", "property": "magnetic ordering temperature, exchange couplings and magnons", "method": {"name": "r²SCAN+U (U = 1.7 eV on Mn) fit to collinear orders' energies, with a classical Monte Carlo", "program": "The DFT code and UppASD 6.0.2", "known_error": "On oxides and fluorides with a U it was mostly too low, and came within a quarter of the measured ordering temperature for 7 of 9 in our first test but only 1 of 11 in a second, where it gave 0.1 to 2 times the measured one, and it was far too high for a ferromagnetic iodide."}, "notes": ["These values belong to the calculated collinear order, which may well not be the real one, and another order would have others.", "The couplings are from the energies of collinear orders, with the relaxed crystal held. 18 runs were made, in cells of up to 32 atoms. The k-meshes have 32 to 64 points.", "The model leaves out anisotropy, which can hold a collinear order against a small gain.", "The Curie–Weiss temperature is much rougher than an ordering temperature, and can have the wrong sign where couplings compete.", "A coupling's neighbours are the number of such pairs that an atom of its first site has, on average.", "With the same couplings, quantum spins S would have mean-field and Curie–Weiss temperatures (S + 1)/S times as large as these classical ones.", "With a U the couplings and magnons may still be too strong. Classical spins order too low, which can hide that in the temperature.", "The remaining notes are on the crystal's structure and ground state.", "In our tests on five chlorides and bromides, the gap in r²SCAN with a U was up to 1.5 eV too narrow. We have tested no fluoride, whose gap may be several eV too narrow.", "r²SCAN+U can choose the wrong magnetic order, or give one to a crystal that really has none.", "With a U, an order of the d orbitals can distort a crystal far more than it really does."], "caution": "Some of these results are doubtful; see the notes after them.", "values": {"neel_temperature_K": null, "mean_field_temperature_K": null, "curie_weiss_temperature_K": 131, "model_keeps_the_order": false, "magnon_bandwidth_meV": null, "mean_spins_with_what_they_induce_μB": {"Mn": 4.0}, "chief_couplings": [{"pair": "Mn–Mn", "distance_Å": 3.49, "neighbours": 2, "spins": "opposed", "J_meV": -11.0}, {"pair": "Mn–Mn", "distance_Å": 3.87, "neighbours": 2, "spins": "parallel", "J_meV": 24.1}, {"pair": "Mn–Mn", "distance_Å": 5.21, "neighbours": 2, "spins": "opposed", "J_meV": 1.6}, {"pair": "Mn–Mn", "distance_Å": 6.49, "neighbours": 2, "spins": "opposed", "J_meV": 0.4}, {"pair": "Mn–Mn", "distance_Å": 6.49, "neighbours": 2, "spins": "opposed", "J_meV": 0.39}, {"pair": "Mn–Mn", "distance_Å": 6.98, "neighbours": 2, "spins": "parallel", "J_meV": 1.5}]}, "structure": {"cell": {"a": 12.397, "b": 3.868, "c": 3.489, "beta": 101.09}, "sites": [["Mn", "2a", 0, 0, 0], ["Cl", "4i", 0.136, 0, 0.6451], ["F", "2b", 0, 0.5, 0]], "relaxed_in": "r²SCAN+U (U = 1.7 eV on Mn)", "starting_structure": "a calculated one from the Open Quantum Materials Database"}, "ground_state": {"method": "r²SCAN+U", "program": "dft", "energy_above_hull_meV_per_atom": 18, "magnetic_order": "antiferromagnetic"}, "notes_on_the_results": {"notes": ["They are fitted to E = −Σ J e·e over pairs of unit vectors, so a positive J favours parallel spins. There are 9 couplings, out to 7.0 Å, which take in those of longer bonds. Of the couplings, 3 are too small to tell from none, and taken as none. The fit misses the energies by 0.61 meV per spin, where those energies span 70 meV per spin.", "All of one atom's couplings add up to: Mn +68.3 meV. In such a sum each counts as positive where it favours this order. In the model, parallel spins lie 17 meV per spin above this order, with the structure held.", "Cooled in UppASD, the model ends in another collinear order, 1.6 meV per spin below this order. That gain is 4.4% of the cooled state's energy. In that state the Mn–Mn pairs at 6.49 Å that are opposed in this order have a mean cosine of +1.00.", "In a classical Monte Carlo (UppASD) the cooled state orders at 153 K, against 277 K in mean field. Since that state isn't the collinear order that was calculated, neither of its temperatures is given as a value. In one direction its order has next to no stiffness, since its layers or chains are hardly coupled or since couplings cancel, and a lone layer or chain of such spins never quite orders. So the Monte Carlo's figure is only an estimate: the temperature at which the order spreads across the finite sample that was simulated, or across one of its layers. Whether and where the real crystal orders would depend on its anisotropy and on quantum fluctuations, which are left out.", "The remaining notes are on the crystal's structure and ground state.", "The crystal's relaxation began in space group I-42d with 8 atoms in the primitive cell, and didn't keep that symmetry.", "The pattern of the opposed spins is in doubt, since the order that was lowest in rougher runs seems to lack a change of structure by which the ground state gained."]}, "run_times": {"this_property": ["r²SCAN+U single point, 18 runs (spin-polarised): from 12 s (16 atoms, 64 k-points) to 62 s (32 atoms, 32 k-points) on 16 vCPUs, summing to 10 min.", "UppASD, classical Heisenberg Monte Carlo temperature scan with the model's ground state (4 spins and 24 couplings per cell, supercells of some thousands of spins): 21 s on 16 vCPUs (Intel Xeon).", "Together these used 2.8 vCPU-hours."]}}